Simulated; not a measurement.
{"formula": "Tl3TaS4", "space_group": "I-43m", "property": "large polarons", "method": {"name": "r²SCAN+rVV10, by Fröhlich's model and Feynman's solution of it, from the band masses, the Born charges and the vibrations at Γ, with the response to a field in r²SCAN", "program": "dft", "known_error": "In our tests on six simple semiconductors and halides, the electrons' coupling lay within 20% of the value that follows from measurements in five (listed by Devreese, arXiv:cond-mat/0004497) and was half of it in CuCl (whose measured phonon we took from memory), and holes, edges of d or f bands and compounds of Pb, Bi or Po weren't tested."}, "notes": ["Spin–orbit coupling is left out. Where an edge is made of the levels of Tl or Ta, other than s levels, it can change that carrier's mass severalfold, and the other values change with the mass.", "Masses are in electron masses, at the polar phonons' energy from each band edge, and α is the Fröhlich coupling. The model leaves out short-range forces, which can trap a carrier whatever its α.", "The remaining notes are on the crystal's structure and ground state.", "The gap in r²SCAN+rVV10 is typically 20 to 30% too narrow, by our tests.", "With spin–orbit coupling a gap in r²SCAN+rVV10 is usually too narrow, so it needn't be nearer the real one than the gap without."], "values": {"electron_frohlich_coupling": null, "electron_polaron_binding_meV": null, "electron_polaron_mass_m_e": null, "hole_frohlich_coupling": 3.0, "hole_polaron_binding_meV": 55, "hole_polaron_mass_m_e": 2.2, "mean_longitudinal_polar_phonon_meV": 18}, "structure": {"cell": {"a": 7.652}, "sites": [["Tl", "6b", 0, 0.5, 0.5], ["Ta", "2a", 0, 0, 0], ["S", "8c", 0.1718, 0.1718, 0.1718]], "relaxed_in": "r²SCAN+rVV10", "starting_structure": "a measured one from the Crystallography Open Database"}, "ground_state": {"method": "r²SCAN+rVV10", "program": "dft", "energy_above_hull_meV_per_atom": 0, "magnetic_order": "none"}, "notes_on_the_results": {"notes": ["ε∞ is 6.38 and ε₀ is 16.9, and 1/ε∞ − 1/ε₀, as a mean over directions, is 0.0975. The longitudinal polar modes that screen most lie between 12 and 52 meV. One mean stands for them only roughly.", "Electrons, at H: the conductivity mass is 1.4, and α uses ⟨√m⟩² = 1.4, over 3 bands. Summed over the polar modes, α is 3.32, and with a mean phonon of 18 meV the length √(ħ/2mω) is 12.4 Å. The polaron is bound by 61.3 meV, and its mass is 3.0. The bands' mixing, which is left out, would make the polaron heavier. By direction and band, the masses run from about 0.43 to 4.0 or more, so one mass stands for them only roughly. None of these numbers for the electrons counts as a value, since in r²SCAN+rVV10 another valley at N, or a flat stretch of the band, lies within 0.05 eV of their edge, and the model leaves that out.", "Holes, at N: the conductivity mass is 1.0, and α uses ⟨√m⟩² = 1.1. Summed over the polar modes, α is 3.00, and with a mean phonon of 18 meV the length √(ħ/2mω) is 13.8 Å. The polaron is bound by 55.1 meV, and its mass is 2.2. With the band's anisotropy, the coupling is taken to add to the polaron's mass as α = 3.43 would in a round band. By direction and band, the masses run from about 0.55 to 2.4 or more, so one mass stands for them only roughly."]}, "run_times": {"this_property": ["r²SCAN+rVV10 finite-difference Γ-point phonons with their ground state (8 atoms, 4×4×4 k-mesh): 21 s on 16 vCPUs (AMD EPYC).", "r²SCAN DFPT permittivity and Born charges with their ground state (8 atoms, 4×4×4 k-mesh, further k-points of its own for the field's response): 15 s on 4 vCPUs (AMD EPYC).", "r²SCAN+rVV10 single point with band energies, 4 runs (8 atoms, 4×4×4 k-mesh): from 7 s (bands at 13 k-points) to 15 s (bands at 49 k-points) on 4 vCPUs (AMD EPYC), summing to 42 s.", "Together these used 9.4 vCPU-minutes."]}}